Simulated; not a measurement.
{"formula": "Ti2Ir2Cu2GaAl", "space_group": "P-4m2", "property": "orbital make-up of the electronic states", "method": {"name": "r²SCAN, with Löwdin's projections of the states", "program": "our DFT code", "known_error": "In our tests on 61 crystals, our DFT code and VASP agreed within 0.05 eV on a centre and 1 point on a share nine times in ten, but another choice of orbitals often changes a share by 10 to 60% of itself, and typically moves a centre by 0.1 eV, or by 0.3 for an early metal's d and 0.7 for a metal's p."}, "notes": ["Our DFT code projects the states on free atoms' orbitals, made orthogonal by Löwdin's method, and our own script averages over energy, so counts and shares are approximate.", "A shell's centre is the mean energy of the middle 80% of its filled states, over all its element's atoms, and its marks are the means around their 10% and 90% points. Its count includes its share of the bonds, so a formally empty shell has one too.", "Energies are from the Fermi level, and states are counted down to −12 eV, or −17 for Ti 3d, Ga 4s, Ga 4p and Al 3p. A shell may have gaps between its marks, so its centre is a mean and needn't be a level. Weight in a distant band can pull a mark far out, and the centre too.", "Densities of states are of both spins, and are converged to about 5%, except beside narrow peaks and in dips. Those at the Fermi level are averaged over about 0.1 eV, so beside a steep edge they take in its tail.", "The rest of the states lies in shells that aren't named, such as most elements' outer s, or in no orbital, as between the atoms. Most metals' empty p shells aren't projected on, so their neighbours' counts and shares take in part of that weight.", "These states are calculated without spin–orbit coupling, which would split Ir 5d."], "values": {"filled_shells": {"Ti 3d": {"electrons_per_atom": 2.9, "centre_eV": -2.48, "lower_mark_eV": -5.5, "upper_mark_eV": -0.2}, "Ir 5d": {"electrons_per_atom": 8.1, "centre_eV": -3.34, "lower_mark_eV": -5.2, "upper_mark_eV": -1.6}, "Cu 3d": {"electrons_per_atom": 9.7, "centre_eV": -3.49, "lower_mark_eV": -4.6, "upper_mark_eV": -2.2}, "Ga 4s": {"electrons_per_atom": 1.2, "centre_eV": -7.67, "lower_mark_eV": -9.5, "upper_mark_eV": -2.5}, "Ga 4p": {"electrons_per_atom": 2.7, "centre_eV": -3.89, "lower_mark_eV": -6.6, "upper_mark_eV": -0.6}, "Al 3p": {"electrons_per_atom": 2.6, "centre_eV": -3.87, "lower_mark_eV": -6.6, "upper_mark_eV": -0.6}}, "states_at_the_fermi_level_per_eV_per_atom": 0.82, "mean_states_per_eV_per_atom_in_ranges_from_the_fermi_level": {"−1.5 to 0 eV": 0.51, "−0.3 to 0 eV": 0.73, "0 to 0.3 eV": 0.76, "0 to 1.5 eV": 0.48}, "shares_at_the_fermi_level_percent": {"Ti 3d": 46, "Ir 5d": 18, "Cu 3d": 11, "Al 3p": 9, "Ga 4p": 8, "Ga 4s": 1, "the rest": 8}, "states_at_the_fermi_level_per_eV_per_atom_of_its_element": {"Ti 3d": 1.51, "Ir 5d": 0.59, "Cu 3d": 0.37, "Ga 4s": 0.041, "Ga 4p": 0.55, "Al 3p": 0.56}}, "structure": {"cell": {"a": 4.278, "c": 6.091}, "sites": [["Ti", "1a", 0, 0, 0], ["Ti", "1c", 0.5, 0.5, 0.5], ["Ir", "2g", 0, 0.5, 0.2546], ["Cu", "2g", 0, 0.5, 0.749], ["Ga", "1b", 0.5, 0.5, 0], ["Al", "1d", 0, 0, 0.5]], "relaxed_in": "r²SCAN", "starting_structure": "a calculated one from the Open Quantum Materials Database"}, "ground_state": {"method": "r²SCAN", "program": "our DFT code", "energy_above_hull_meV_per_atom": 47, "magnetic_order": "none"}, "notes_on_the_results": {"notes": ["Within 1.5 eV of the Fermi level the density of states, per eV and atom and averaged over about 0.1 eV, is highest (1.20) at the upper end of that range. Unaveraged, it is under 0.002, as in a gap or a very light band, from about +0.43 to +0.78 eV."]}, "run_times": {"this_property": ["Our DFT code, r²SCAN single point with density of states (8 atoms, 384 k-points, 2,475-point k-mesh for the density of states): 75 s on 4 vCPUs (AMD EPYC)."]}}